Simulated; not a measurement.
{"formula": "Au8In2Ga", "space_group": "Immm", "property": "Mössbauer parameters", "of": {"nucleus": "197Au"}, "method": {"name": "r²SCAN", "program": "dft", "known_error": "Those of linear gold(I) were 11 to 38% too small, and those of square-planar gold(III) up to 1.9 mm/s off, most of all where the measured one is near zero."}, "notes": ["Spin–orbit coupling is left out, which can move the gradients at and beside Au and In. In our tests it moved some heavy elements' by next to nothing, and Bi's in Bi₂Se₃ by over half."], "caution": "Some of these results are doubtful; see the notes after them.", "structure": {"cell": {"a": 4.58, "b": 6.641, "c": 13.468}, "sites": [["Au", "4g", 0, 0.24, 0], ["Au", "4i", 0, 0, 0.1866], ["Au", "8l", 0, 0.2338, 0.3648], ["In", "4j", 0.5, 0, 0.3241], ["Ga", "2b", 0, 0.5, 0.5]], "relaxed_in": "r²SCAN", "starting_structure": "a calculated one from the Alexandria database"}, "values": {"sites": {"Au1": {"isomer_shift_mm_per_s": null, "quadrupole_splitting_mm_per_s": 1.62, "Vzz_1e21_V_per_m2": 15.2, "asymmetry": 0.18, "Vzz_axis": "along b"}, "Au2": {"isomer_shift_mm_per_s": null, "quadrupole_splitting_mm_per_s": -0.66, "Vzz_1e21_V_per_m2": -6.2, "asymmetry": 0.04, "Vzz_axis": "along c"}, "Au3": {"isomer_shift_mm_per_s": null, "quadrupole_splitting_mm_per_s": 1.14, "Vzz_1e21_V_per_m2": 10.7, "asymmetry": 0.05, "Vzz_axis": "at 88° to its shortest bond (to Ga)"}}}, "ground_state": {"method": "r²SCAN", "program": "dft", "energy_above_hull_meV_per_atom": 23, "magnetic_order": "none"}, "notes_on_the_results": {"notes": ["The parameters are for atoms at rest. Velocities are for the γ ray of 77.3 keV. The splitting has the sign of eQVzz, for the ground level's tabulated quadrupole moment Q of +547 mb (Stone, IAEA, INDC(NDS)-0833, 2021). A site's number counts its element's sites in the structure's order.", "At Au1 the isomer shift comes out as +0.59 mm/s.", "At Au1, a coarser mesh of k-points changes the quadrupole splitting by 0.11 mm/s.", "At Au2 the isomer shift comes out as −0.16 mm/s.", "At Au2, a coarser mesh of k-points changes the quadrupole splitting by 0.04 mm/s.", "At Au3 the isomer shift comes out as +1.32 mm/s.", "At Au3, a coarser mesh of k-points changes the quadrupole splitting by 0.08 mm/s.", "By Löwdin's projections in the DFT code, Au1's d orbitals hold 9.71 electrons, and dxy + dx²−y² − (dxz + dyz)/2 − dz² is −0.03, with z along the axis of Vzz; Au2's d orbitals hold 9.72 electrons, and dxy + dx²−y² − (dxz + dyz)/2 − dz² is +0.02, with z along the axis of Vzz; Au3's d orbitals hold 9.69 electrons, and dxy + dx²−y² − (dxz + dyz)/2 − dz² is −0.07, with z along the axis of Vzz. These counts move charge from anions to cations, so they compare only between sites with like neighbours, and to about 0.03 electron. A positive imbalance makes Vzz more positive, but uneven p orbitals, which aren't counted, often outweigh it.", "The isomer shift is against a source in Pt, from the density at the nucleus by a straight line that is fitted to the measured shifts of 12 sites. It misses those by nearly a fifth of their range, so the shift isn't given as a value.", "The remaining notes are on the crystal's structure and ground state.", "Started from a learned potential's guess instead, DFT relaxes the crystal into another form, with space group Immm and 19.02 Å³ per atom, which is 4 meV per atom lower."]}, "run_times": {"this_property": ["r²SCAN single point with electric field gradients (11 atoms, 960 k-points): 1.9 min on 4 vCPUs (Intel Xeon).", "r²SCAN single point with electric field gradients on a coarser k-mesh as a check (11 atoms, 432 k-points): 29 s on 4 vCPUs (Intel Xeon).", "r²SCAN single point (11 atoms, 432 k-points): 50 s on 4 vCPUs (AMD EPYC).", "Together these used 13 vCPU-minutes."]}}